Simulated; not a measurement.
{"formula": "MgIn2O4", "space_group": "P4_122", "property": "piezoelectric response", "method": {"name": "r²SCAN, from the Berry phases and stresses of strained cells, the Born charges and the vibrations at Γ, at 0 K", "program": "dft", "known_error": "In our tests of r²SCAN on three crystals like wurtzite, d₃₃ was 2 to 20% from the measured one, and a soft crystal's coefficients, or those whose electrons' and atoms' parts largely cancel, can be much further off."}, "notes": ["The coefficients are the independent ones of one domain, in Voigt's notation, with x along a and y in the plane of a and b. e is for a held strain, and d for a free crystal.", "The remaining notes are on the crystal's structure and ground state.", "The gap of an oxide of Zn, Cd, In or tetravalent Sn in r²SCAN is often half the real one."], "caution": "Some of these results are doubtful; see the notes after them.", "structure": {"cell": {"a": 6.278, "c": 8.883}, "sites": [["Mg", "4a", 0, 0.2371, 0], ["In", "4b", 0.5, 0.2374, 0], ["In", "4c", 0.2485, 0.2485, 0.375], ["O", "8d", 0.0137, 0.2434, 0.7644], ["O", "8d", 0.2447, 0.4752, 0.9946]], "relaxed_in": "r²SCAN", "starting_structure": "a calculated one from the Open Quantum Materials Database"}, "values": {"largest_longitudinal_e_C_per_m2": 0.0, "largest_longitudinal_d_pC_per_N": 0.0, "largest_shear_d_pC_per_N": 0.1, "size_of_hydrostatic_d_pC_per_N": 0.0, "largest_longitudinal_g_mV_m_per_N": 0.0, "largest_thickness_coupling_k2_percent": 0.0, "largest_shear_thickness_coupling_k2_percent": 0.0, "largest_clamped_film_e31f_C_per_m2": 0.01, "largest_harvesting_figure_GPa": 0.0, "e_C_per_m2": {"e14": -0.01}, "d_pC_per_N": {"d14": -0.1}, "elastic_constants_GPa": {"C11": 248, "C12": 85.4, "C13": 133, "C33": 204, "C44": 82.5, "C66": 34.3}}, "ground_state": {"method": "r²SCAN", "program": "dft", "energy_above_hull_meV_per_atom": 27, "magnetic_order": "none"}, "notes_on_the_results": {"notes": ["Its symmetry allows a shear response alone, and no longitudinal one. Of e₁₄, 0.00 comes from the electrons with the atoms held, and −0.01 from the atoms' shifts.", "A plate's most nearly longitudinal thickness vibration has a coupling k² of under 0.1%, however the plate is cut. A shear thickness vibration's k² is under 0.1% in any cut.", "In a film that its substrate holds in the plane, the transverse coefficient e₃₁,f, which is the charge on its faces for a stretch in the plane, is up to 0.01 C/m² in size, with the film's normal along (x, y, z) = (0.35, 0.93, 0.13). The harvesting figure e₃₁,f²/ε is under 0.1 GPa.", "The largest shear coefficient of any cut is 0.1 pC/N in size, with the field along any direction normal to c, and the shear in the plane normal to the field. The crystal isn't polar, so an equal pressure on all sides gives no polarisation.", "No total e here reaches 0.1 C/m², and two programs' values can differ by 0.02 C/m², so e and the figures that follow from it are rough."]}, "run_times": {"this_property": ["r²SCAN DFPT Γ-point phonons, permittivity and Born charges with their ground state (28 atoms, 75 k-points, further k-points of its own for the field's response): 3.3 min on 16 vCPUs (AMD EPYC).", "r²SCAN single point with Berry-phase polarisation, 5 runs (28 atoms, 48 k-points): 87 s to 2.3 min each on 4 vCPUs (AMD EPYC), summing to 9.1 min.", "Together these used 89 vCPU-minutes."]}}